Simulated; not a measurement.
{"formula": "Si3N4", "crystal": "β-Si3N4", "space_group": "P6_3/m", "property": "how much a point defect lowers the lattice thermal conductivity", "of": {"defect": "B between the atoms", "charge": 1, "unpaired_electrons": 0, "masses_amu": {"B": 10.8}, "1e20_per_cm3_as_percent_of_the_atoms": 0.1}, "series": ["Defects between the atoms in β-Si3N4, at a charge of +1, as scatterers of heat", "B between the atoms in β-Si3N4, at each charge, as a scatterer of heat", "B between the atoms in different crystals, at a charge of +1, as a scatterer of heat"], "method": {"programs": "VASP 6.6.1 for the forces, phono3py 4.13 for three-phonon scattering and the Boltzmann equation, FourPhonon 1.3 for four-phonon scattering, and our own scripts for the sum over the three lowest branches, isotope scattering (by Tamura's formula), relaxations, force constants and T-matrix", "steps": ["The defect's spin and starting structure were taken from a separate search of ours in VASP, among several structures.", "It was relaxed in r²SCAN in supercells of 84 and 210 sites, and from r²SCAN's structure in HSE06 and in PBEsol in 84, each at that method's own lattice constants, in a uniform background charge. Its distances and stretching constants are given for the large supercell in r²SCAN, and for the small one in the other two.", "In each of those, force constants were calculated for the guest and its first neighbours, and for any far-moved or spin-bearing atoms and their neighbours, by moves of ±0.02 Å, with symmetry used for equivalent atoms. In r²SCAN's small supercell that was done for the nearest 17 atoms, out to about the second neighbours, and every method takes the outer ones' part from there. HSE06 and PBEsol take the change from the small supercell to the large one from r²SCAN. Further out, to about 9 Å, the change in the force constants comes from the defect's strain and the pure crystal's third-order constants.", "Each phonon's rate of scattering is the T-matrix's, which holds to all orders for one defect in an endless crystal (after Mingo and others, 2010). It's averaged over the defect's orientations, multiplied by the concentration, and added to the phonon's other rates. A rate that is given for a frequency is a weighted mean over the phonons within about 12% of it, each scaled to it as the fourth power (or within about 20% and as the square, for the pure crystal's). So near a sharp resonance it can be far from the rate at that very frequency. Mass and bonds interfere, so their separate parts don't add up to the whole. A resonance here is a frequency at which one scattering channel's phase shift rises through an odd multiple of π/2, where that channel scatters as strongly as it can. It may be sharp or very broad, and is counted only if the shift goes on by at least 0.1π before it falls back. The shifts are found with the crystal's spectrum smoothed over about 0.2% of its highest frequency, so a resonance that needs a sharper feature of that spectrum, such as a flat band's edge, isn't counted. In 200 tests on coarser grids of frequencies and wavevectors, 96% gave the same result within 3%. In the others the lowest resonance moved by up to 60%, or was found on only one grid.", "The pure crystal was relaxed in each method, at 0 K and with no thermal expansion. HSE06's was relaxed in r²SCAN with the hybrid's change in the forces and stress added, as found in a supercell of 84 atoms.", "Its harmonic force constants come from moving each atom by ±0.02 Å, in r²SCAN in a supercell of 210 atoms. HSE06's and PBEsol's are those, plus the method's own difference from r²SCAN in 84 atoms. Each supercell has one k-point, away from Γ, and a cutoff of 420 eV. The dipoles' long-range part has VASP's Born charges in PBEsol, and the electronic permittivity in r²SCAN from our DFT code. It's multiplied by 1.01 in HSE06 and 0.93 in PBEsol, as fitted to their distant force constants.", "Its third- and fourth-order constants were fitted to the forces in small, randomly shaken supercells, in r²SCAN and in PBEsol. HSE06 has no fit of its own. It takes r²SCAN's, with the third order multiplied by 1.01, the ratio of the two methods' cubic forces in one shaken supercell.", "The conductivity is the lattice's alone, with three-phonon, four-phonon and natural isotope scattering, and is a mean over directions unless one is named. Relaxation times were summed over a mesh of 1,701 wavevectors, except in the three lowest branches, which our own script summed over 6,000 distinct ones that crowd towards Γ. There the three- and four-phonon rates are interpolated, with the three-phonon ones near Γ calculated on meshes two and four times as fine. For longer waves than were calculated, both are taken to fall as the square of the frequency. What the full solution of the Boltzmann equation adds to the relaxation times' result was taken from a mesh of 275 wavevectors, and the tunnelling between branches was added."], "known_error": "This method missed our pass mark against measurements at 300 K. For 11 impurities that give few free carriers, r²SCAN's added thermal resistivity is typically off by a factor of 1.6, either way, where the mark was 1.5. The worst three are off by 2.5 to 3, and the conductivity itself typically by 22%. Of 21 pairs of their samples that differ clearly, 15 are in the right order. A twelfth impurity gave no result. No interstitial is in that check. It's much worse for dopants that give free carriers. For five in Si, 3C-SiC and GaN, the measured added resistivity is typically four times r²SCAN's, and can be far more, probably because the carriers' own scattering is left out. So these values aren't those of a crystal with that many free carriers. The change in the force constants is cut off beyond the nearest atoms, in every method alike. Against r²SCAN's own forces for a frozen sound wave, on ten dopants, that put the bonds' part of the scattering off by about 10% in the middle of the acoustic band, and by a typical factor of 1.5 (2.7 at worst) at the lowest frequencies tested, either way. Against published calculations of 12 defects, r²SCAN's added resistivity is within 40% for nine. For three shallow dopants it's about two to four times smaller than theirs, which we haven't explained."}, "results": {"r²SCAN": {"mean_conductivity_at_300_K_without_free_carriers_W_per_m_K": {"pure": 208, "1e17 per cm³": 208, "1e18 per cm³": 205, "1e19 per cm³": 184, "1e20 per cm³": 112, "1e21 per cm³": 49.6}, "defects_per_cm3_that_lower_it_by": {"a tenth": 8.2e+18, "half": 1.3e+20}, "with_1e20_defects_per_cm3": {"fall_at_300_K_percent": 46, "added_thermal_resistivity_at_300_K_m_K_per_kW": 4.1, "conductivity_at_300_K_with_part_of_the_scattering_W_per_m_K": {"the change of the bonds alone, as if the guest had no mass": 111}, "other_conductivities_W_per_m_K": {"across c, at 300 K": {"pure": 143, "with_defects": 82.8}, "along c, at 300 K": {"pure": 337, "with_defects": 172}, "at 200 K": {"pure": 395, "with_defects": 171}, "at 400 K": {"pure": 137, "with_defects": 85.3}, "at 600 K": {"pure": 80.8, "with_defects": 58.4}, "with boundaries that limit free paths to 20 nm, at 300 K": {"pure": 25.1, "with_defects": 18.6}, "with boundaries that limit free paths to 100 nm, at 300 K": {"pure": 66.8, "with_defects": 37.9}, "with boundaries that limit free paths to 1000 nm, at 300 K": {"pure": 143, "with_defects": 69.0}}, "below_which_half_of_the_heat_is_carried_by_relaxation_times_at_300_K": {"frequency_THz": {"pure": 5.0}, "free_path_nm": {"pure": 260}}, "mean_scattering_rates_of_phonons_at_300_K_per_ns": {"2 THz": {"by_the_defects": 0.79, "by_their_bonds_alone": 0.79, "in_the_pure_crystal": 5.8}, "3 THz": {"by_the_defects": 13, "by_their_bonds_alone": 14, "in_the_pure_crystal": 13}, "4 THz": {"by_the_defects": 14, "by_their_bonds_alone": 14, "in_the_pure_crystal": 17}, "6 THz": {"by_the_defects": 110, "by_their_bonds_alone": 100, "in_the_pure_crystal": 37}, "8 THz": {"by_the_defects": 100, "by_their_bonds_alone": 110, "in_the_pure_crystal": 52}, "12 THz": {"by_the_defects": 120, "by_their_bonds_alone": 130, "in_the_pure_crystal": 86}}}, "lowest_resonance": {"frequency_THz": 5.2}, "the_guest's_neighbours": [{"to": "1 N", "distance_Å": 1.45, "stretching_constant_eV_per_Å2": 20.1}, {"to": "2 N", "distance_Å": 1.55, "stretching_constant_eV_per_Å2": 8.3}, {"to": "1 Si", "distance_Å": 2.32, "stretching_constant_eV_per_Å2": 6.3}, {"to": "1 N", "distance_Å": 2.44, "stretching_constant_eV_per_Å2": -2.4}, {"to": "1 N", "distance_Å": 2.49, "stretching_constant_eV_per_Å2": -2.8}], "principal_stiffnesses_against_moving_that_atom_alone_eV_per_Å2": {"B": [9.1, 22.3, 40.9]}}, "HSE06": {"mean_conductivity_at_300_K_without_free_carriers_W_per_m_K": {"pure": 207, "1e17 per cm³": 207, "1e18 per cm³": 204, "1e19 per cm³": 183, "1e20 per cm³": 112, "1e21 per cm³": 49.5}, "defects_per_cm3_that_lower_it_by": {"a tenth": 8.1e+18, "half": 1.3e+20}, "with_1e20_defects_per_cm3": {"fall_at_300_K_percent": 46, "added_thermal_resistivity_at_300_K_m_K_per_kW": 4.1, "conductivity_at_300_K_with_part_of_the_scattering_W_per_m_K": {"the change of the bonds alone, as if the guest had no mass": 111}, "other_conductivities_W_per_m_K": {"across c, at 300 K": {"pure": 143, "with_defects": 82.2}, "along c, at 300 K": {"pure": 336, "with_defects": 171}, "at 200 K": {"pure": 391, "with_defects": 169}, "at 400 K": {"pure": 137, "with_defects": 85.2}, "at 600 K": {"pure": 81.0, "with_defects": 58.5}, "with boundaries that limit free paths to 20 nm, at 300 K": {"pure": 25.3, "with_defects": 18.8}, "with boundaries that limit free paths to 100 nm, at 300 K": {"pure": 67.2, "with_defects": 38.0}, "with boundaries that limit free paths to 1000 nm, at 300 K": {"pure": 143, "with_defects": 68.9}}, "below_which_half_of_the_heat_is_carried_by_relaxation_times_at_300_K": {"frequency_THz": {"pure": 5.0}, "free_path_nm": {"pure": 260}}, "mean_scattering_rates_of_phonons_at_300_K_per_ns": {"2 THz": {"by_the_defects": 0.74, "by_their_bonds_alone": 0.75, "in_the_pure_crystal": 6.0}, "3 THz": {"by_the_defects": 13, "by_their_bonds_alone": 13, "in_the_pure_crystal": 13}, "4 THz": {"by_the_defects": 14, "by_their_bonds_alone": 13, "in_the_pure_crystal": 17}, "6 THz": {"by_the_defects": 110, "by_their_bonds_alone": 120, "in_the_pure_crystal": 37}, "8 THz": {"by_the_defects": 100, "by_their_bonds_alone": 110, "in_the_pure_crystal": 53}, "12 THz": {"by_the_defects": 130, "by_their_bonds_alone": 130, "in_the_pure_crystal": 86}}}, "lowest_resonance": {"frequency_THz": 5.2}, "the_guest's_neighbours": [{"to": "1 N", "distance_Å": 1.45, "stretching_constant_eV_per_Å2": 20.2}, {"to": "2 N", "distance_Å": 1.54, "stretching_constant_eV_per_Å2": 9.2}, {"to": "1 Si", "distance_Å": 2.31, "stretching_constant_eV_per_Å2": 6.5}, {"to": "1 N", "distance_Å": 2.44, "stretching_constant_eV_per_Å2": -2.6}, {"to": "1 N", "distance_Å": 2.48, "stretching_constant_eV_per_Å2": -3.0}], "principal_stiffnesses_against_moving_that_atom_alone_eV_per_Å2": {"B": [9.2, 23.8, 42.0]}}, "PBEsol": {"mean_conductivity_at_300_K_without_free_carriers_W_per_m_K": {"pure": 165, "1e17 per cm³": 164, "1e18 per cm³": 162, "1e19 per cm³": 145, "1e20 per cm³": 87.6, "1e21 per cm³": 38.1}, "defects_per_cm3_that_lower_it_by": {"a tenth": 7.8e+18, "half": 1.2e+20}, "with_1e20_defects_per_cm3": {"fall_at_300_K_percent": 47, "added_thermal_resistivity_at_300_K_m_K_per_kW": 5.3, "conductivity_at_300_K_with_part_of_the_scattering_W_per_m_K": {"the change of the bonds alone, as if the guest had no mass": 89.3}, "other_conductivities_W_per_m_K": {"across c, at 300 K": {"pure": 113, "with_defects": 63.3}, "along c, at 300 K": {"pure": 267, "with_defects": 136}, "at 200 K": {"pure": 306, "with_defects": 128}, "at 400 K": {"pure": 110, "with_defects": 67.5}, "at 600 K": {"pure": 65.5, "with_defects": 46.8}, "with boundaries that limit free paths to 20 nm, at 300 K": {"pure": 23.3, "with_defects": 17.5}, "with boundaries that limit free paths to 100 nm, at 300 K": {"pure": 59.0, "with_defects": 34.0}, "with boundaries that limit free paths to 1000 nm, at 300 K": {"pure": 118, "with_defects": 57.3}}, "below_which_half_of_the_heat_is_carried_by_relaxation_times_at_300_K": {"frequency_THz": {"pure": 4.9}, "free_path_nm": {"pure": 210}}, "mean_scattering_rates_of_phonons_at_300_K_per_ns": {"2 THz": {"by_the_defects": 1.2, "by_their_bonds_alone": 1.2, "in_the_pure_crystal": 7.8}, "3 THz": {"by_the_defects": 15, "by_their_bonds_alone": 15, "in_the_pure_crystal": 17}, "4 THz": {"by_the_defects": 71, "by_their_bonds_alone": 18, "in_the_pure_crystal": 21}, "6 THz": {"by_the_defects": 75, "by_their_bonds_alone": 96, "in_the_pure_crystal": 45}, "8 THz": {"by_the_defects": 120, "by_their_bonds_alone": 120, "in_the_pure_crystal": 66}, "12 THz": {"by_the_defects": 120, "by_their_bonds_alone": 140, "in_the_pure_crystal": 110}}}, "lowest_resonance": {"frequency_THz": 4.3}, "the_guest's_neighbours": [{"to": "1 N", "distance_Å": 1.46, "stretching_constant_eV_per_Å2": 19.3}, {"to": "2 N", "distance_Å": 1.55, "stretching_constant_eV_per_Å2": 9.0}, {"to": "1 Si", "distance_Å": 2.33, "stretching_constant_eV_per_Å2": 6.0}, {"to": "1 N", "distance_Å": 2.41, "stretching_constant_eV_per_Å2": -2.6}, {"to": "1 N", "distance_Å": 2.5, "stretching_constant_eV_per_Å2": -2.6}], "principal_stiffnesses_against_moving_that_atom_alone_eV_per_Å2": {"B": [7.4, 22.9, 39.7]}}}, "agreement": "At 300 K, 1e20 of these defects per cm³ lower the mean conductivity by 46% in r²SCAN, 46% in HSE06 and 47% in PBEsol. So the methods roughly agree on the added resistivity, whose largest value is 1.31 times the smallest. The lowest resonance is at 5.2 THz in r²SCAN, 5.2 THz in HSE06 and 4.3 THz in PBEsol.", "structure": {"host": {"cell_in_Å": {"r²SCAN": {"a": 7.605, "c": 2.906}, "HSE06": {"a": 7.598, "c": 2.902}, "PBEsol": {"a": 7.626, "c": 2.911}}, "sites_in_r²SCAN": [["Si", "6h", 0.1754, 0.406, 0.25], ["N", "2c", 0.3333, 0.6667, 0.25], ["N", "6h", 0.3303, 0.299, 0.25]], "starting_structure": "a measured one from the Crystallography Open Database"}, "the_guest's_place_in_r²SCAN_as_fractions_of_the_cell": [0.137, 0.461, 0.25], "nearby_atoms_in_r²SCAN_in_Å_from_the_guest_with_x_along_a_and_y_in_the_plane_of_a_and_b": [["B", 0.0, 0.0, 0.0], ["N", 0.6, 1.32, 0.0], ["N", -0.27, -0.86, 1.26], ["N", -0.27, -0.86, -1.26], ["Si", 0.72, -2.2, 0.0], ["N", 2.16, -1.14, 0.0], ["N", -2.08, 1.36, 0.0], ["Si", -0.72, 2.45, 0.0], ["Si", 0.53, -0.35, 2.84], ["Si", 0.53, -0.35, -2.84], ["Si", -1.79, -1.88, 1.44], ["Si", 2.23, 1.96, 0.0], ["Si", -1.79, -1.88, -1.44], ["N", 0.7, 1.35, 2.87], ["N", 0.7, 1.35, -2.87], ["N", -1.8, -2.84, 0.0], ["Si", -2.91, 0.9, 1.46], ["Si", -2.91, 0.9, -1.46]]}, "notes": {"on all the methods": ["These values are for this defect alone, spread at random, with no clusters or precipitates. The higher concentrations may be far more than the crystal can dissolve.", "A charged defect comes with free carriers or with other defects that balance its charge, and their own scattering is left out, as is any heat that carriers conduct. For a shallow dopant, the free carriers can scatter more than the dopant does.", "The charge's pull on the ions is included only within the supercell. In 16 tests in r²SCAN, carrying it on to 11 Å by Coulomb's law typically raised the added resistivity by about 10% (from −4 to +21%), so it's probably a little low here, unless other charges screen that pull. The rates at the lowest frequencies typically rose by half, and at most nearly threefold, while some others fell. In 56 more tests it moved the lowest resonance by over 10% in about a tenth, and at most by a factor of two.", "In r²SCAN the defect has less symmetry in the small supercell than in the large one. So where HSE06 and PBEsol split neighbours or stiffnesses that are alike in r²SCAN, that's probably their small supercell's doing.", "Spin–orbit coupling is left out.", "In r²SCAN, the added resistivity at 1e20 per cm³ changes by 0.98% without the finest mesh of wavevectors, by relaxation times, and by 0.19% if the second neighbours' own force constants come from the strain alone.", "Our conductivity of pure β-Si3N4 is about twice the measured one in r²SCAN and HSE06, and 1.5 times in PBEsol. Li and others (1999) found 69 W/(m K) across c and 180 along it, in single grains of a ceramic, and Tatsumi, Togo and Tanaka (arXiv:1612.08480), who quote that, calculated nearly the same. We haven't explained the gap, though fresh force constants in PBEsol gave our own value again within 5%. So our conductivities, and the shares by which defects lower them, may be much too high.", "The pure crystal's own force constants and scattering rates were calculated once beforehand, in 600 core-hours, which the runs below leave out.", "VASP prints its BRMIX warning once in a charged cell's first, rough run, since that starts from neutral atoms' density. That one is harmless."]}, "run_times": ["r²SCAN relaxation in VASP (85 atoms): 832 s on 16 vCPUs (Intel Xeon).", "r²SCAN force constants in VASP, 3 runs (85 atoms): 737 to 1,711 s each on 16 vCPUs (AMD EPYC, Intel Xeon).", "the change in the force constants, and the supercell's stability, 4 runs: 2 s each on 4 vCPUs (AMD EPYC).", "r²SCAN relaxation in VASP (211 atoms): 792 s on 32 vCPUs (Intel Xeon).", "r²SCAN force constants in VASP, 5 runs (211 atoms): 985 to 1,991 s each on 32 vCPUs (AMD EPYC, Intel Xeon).", "the T-matrix, and the Boltzmann equation in phono3py, 3 runs: 172 to 209 s each on 16 vCPUs (AMD EPYC, Intel Xeon).", "the scattering's phase shifts, for any resonances, 3 runs: 69 to 88 s each on 16 vCPUs (Intel Xeon).", "HSE06 relaxation in VASP (85 atoms): 505 s on 16 vCPUs (Intel Xeon).", "HSE06 force constants in VASP, 3 runs (85 atoms): 1,744 to 2,457 s each on 16 vCPUs (AMD EPYC).", "PBEsol relaxation in VASP (85 atoms): 139 s on 16 vCPUs (AMD EPYC).", "PBEsol force constants in VASP (85 atoms): 1,085 s on 16 vCPUs (AMD EPYC)."]}